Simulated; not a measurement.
{"formula": "HfMo2", "space_group": "P6_3/mmc", "property": "Bader charges", "method": {"name": "r²SCAN, with Bader's analysis of the density", "program": "our DFT code", "known_error": "In our tests on over 100 crystals, our DFT code's and VASP's mean charges of an element differed by 0.01 e in the median, and by about 0.3 e at most, in perchlorates, where our DFT code's match a calculation with all the electrons."}, "notes": ["A Bader charge is not an oxidation state: in a salt it's usually smaller, and in an alloy it also counts how the atoms share the space.", "Our own script averages the atoms' charges, and gives any maximum of the density on a bond between two like atoms of a non-metal or metalloid to those atoms.", "Electrons between the atoms, as in an electride, count as an atom's unless the density has a maximum there.", "The values leave out spin–orbit coupling."], "structure": {"cell": {"a": 5.353, "c": 17.341}, "sites": [["Hf", "4e", 0, 0, 0.0949], ["Hf", "4f", "1/3", "2/3", 0.1564], ["Mo", "4f", "1/3", "2/3", 0.6234], ["Mo", "6g", 0.5, 0, 0], ["Mo", "6h", 0.8365, 0.673, 0.25]], "relaxed_in": "r²SCAN", "starting_structure": "a calculated one from the Materials Project"}, "values": {"mean_charges_e": {"Hf": 1.41, "Mo": -0.7}, "mean_basin_volumes_Å3": {"Hf": 14.9, "Mo": 19.4}}, "ground_state": {"method": "r²SCAN", "program": "our DFT code", "energy_above_hull_meV_per_atom": 8, "magnetic_order": "none"}, "notes_on_the_results": {"notes": ["The remaining notes are on the crystal's structure and ground state.", "The crystal lies 8 meV per atom above another structure of this formula, a measured one (COD 1522747) in space group Fd-3m."]}, "run_times": {"this_property": ["Our DFT code, r²SCAN single point with Bader charges (24 atoms, 243 k-points): 20 s on 16 vCPUs (AMD EPYC)."]}}